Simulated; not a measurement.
{"capacitor": "A film of polar (Pca2₁) ZrO₂ (111), 6 cation planes thick, at the polar bulk's lattice, between Mo(111) electrodes", "model": "It's a periodic stack at 0 K, which starts as one domain with abrupt, coherent interfaces, though the search may move their outermost anions. One slab of the electrode joins the film's top to the next image's bottom, which shorts the capacitor. The cell's area is 45.7 Å², each plane has 4 of the film's cations, and the electrodes are strained onto it. Unless a change is named, the film starts stoichiometric, with each face ending in a whole plane of O, one for each outermost cation. Its polar axis is at about 55° to its normal. Polarisation is counted from the cubic fluorite's, with every O kept between its two planes of cations.", "method": "Plane-wave PAW DFT in VASP 6.6.1 at 520 eV, with 4 irreducible k-points, Gaussian smearing of 0.15 eV and no spin. For each face the learned potential PET-MAD proposed structures, from a basin-hopping search of the registry and the outermost atoms' places, at one orientation of the electrode. Where it found several low ones, they were ranked by three DFT steps each, in a film of 4 cation planes whose middle was held as in the bulk. The whole stack's atoms and its third cell vector were then relaxed in r²SCAN+rVV10, with PET-MAD proposing the steps. Every other method is a single point on that structure. A barrier is the distance from the Fermi level to the film's band edge, extrapolated to its outermost cations along the straight line of the electrostatic potential at its middle's atoms, whose slope is the field. In a polar (001) fluorite that line is fitted with a tail from each face, which falls to 31% a plane, so its field is the one that the middle would have without the faces' distortions. r²SCAN+rVV10's edges are those of a crystal that repeats the film's middle, on a Γ-centred mesh and without spin–orbit coupling. Each other method's edges are those, moved by its difference from r²SCAN+rVV10 in the bulk. r²SCAN+rVV10, PBEsol, LDA and RPBE, whose gaps are too small, are each self-consistent in the whole stack, as is TASK, whose gap is wider. The values with HSE06's edges keep r²SCAN+rVV10's potential and Fermi level in the stack. The polarisation is the Berry phase of the crystal that repeats the middle, and the displacement field adds the electrons' response to the film's field, by PBEsol's optical permittivity. A layer's offset is null where it lacks a fifth or more of the bulk's anions. A contact is a pair within 1.2 times the sum of its covalent radii, and isn't a bond where anions lie between two metals.", "known_errors": "These ideal interfaces miss our marks against measured ones, which are rough, oxidised and full of defects. Our 52 barriers with HSE06's edges are a mean of 0.6 eV (28%) off, counting three that we couldn't calculate as wholly wrong, and their changes between electrodes 0.47 eV (94%), with 71% of signs right. In GaN the Fermi level always came out too near the valence band, by up to 1.2 eV. In our own tests, HSE06 in the whole stack differed from its edges alone by a mean of 0.15 eV, and by up to 0.7 (25%). An electrode twice as thick moved two stacks' barriers by up to 0.07 eV (3%), and Quantum ESPRESSO matched VASP's PBEsol barriers to a mean of 0.01 eV (under 1%). The barriers' changes on switching also miss our mark. Eight are a mean of 0.7 eV (130%) from measured ones, which is worse than guessing no change. SrRuO₃'s screening length on BaTiO₃ is 2.1 and 3.4 times two measured ones. An electrode twice as thick moved two stacks' changes by 0.05 eV (14 and 10%). Faces of nearly the same energy can have very different barriers, and the search can miss a lower one. Between HfO₂, Hf₀.₅Zr₀.₅O₂ and ZrO₂ on one electrode, beyond the usual shift between those films, 30% of the barriers differed by over 0.25 eV (14% of their mean), and the worst by 2.5 eV, which can reverse the change on switching. So such a difference may come from the face that was found, and not from the film or electrode.", "numerical_checks": "The relaxation took 5 DFT points, and left a largest force of 0.024 eV/Å. A single point with spin ended with no moment over 0.05 µB. A finer k-mesh moves PBEsol's barriers by up to 0.009 eV (0.2% of its gap), and the voltage across the film from 0.280 to 0.267 V (by 4%).", "doubts": ["The electrode is strained by up to 6.8%."], "the_film's_bulk": {"lattice": "stress-free", "atoms_in_its_cell": 12, "that_cell's_r²SCAN+rVV10_edges_A": [5.269, 5.059, 5.081], "angles_deg": [90.0, 90.0, 90.0], "gaps_eV": {"r²SCAN+rVV10": 4.39, "PBEsol": 3.83, "LDA": 3.79, "RPBE": 3.93, "TASK": 5.1, "HSE06": 5.53}, "the_polar_phase's_r²SCAN+rVV10_polarisation_across_the_film_uC_per_cm2": 31.7, "its_PBEsol_optical_permittivity": 5.53}, "the_electrodes": {"crystal": "bcc Mo", "face": "Mo(111)", "r²SCAN+rVV10_bulk_a_b_c_A": [3.14, 3.14, 3.14], "principal_strains_to_fit_the_film_percent": [-4.3, -6.8], "atomic_planes": 9, "atoms_in_its_first_plane": {"Mo": 3}}, "on_switching": {"about": "The downward state is the upward one inverted. Each polarity has its own lowest interfaces, so these include any change in their bonding or registry, which a real electrode may not follow. The effective screening length is ε₀ times the barrier's change over the displacement field's, and is negative where that bonding outweighs the imperfect screening.", "either_electrode": {"electron_barrier_with_the_polarisation_pointing_away_less_towards_it_eV": {"r²SCAN+rVV10": -0.35, "PBEsol": -0.28, "LDA": -0.27, "RPBE": -0.3, "TASK": -0.41, "the_methods_agree_in_sign": "yes", "PBEsol_on_a_finer_k-mesh": -0.27}, "r²SCAN+rVV10_effective_screening_length_A": -0.04}}, "polarised_upwards": {"outcome": "It stays polar, with 119% of the bulk's polarisation across its middle.", "between_the_outermost_cation_planes_A": 14.79, "barriers_at_the_bottom_and_top_eV": {"HSE06's edges on r²SCAN+rVV10's line-up": {"for_electrons": [1.16, 1.52], "for_holes": [4.38, 4.03]}, "r²SCAN+rVV10": {"for_electrons": [0.75, 1.11], "for_holes": [3.65, 3.3]}, "PBEsol": {"for_electrons": [0.62, 0.9], "for_holes": [3.22, 2.94]}, "LDA": {"for_electrons": [0.59, 0.86], "for_holes": [3.21, 2.94]}, "RPBE": {"for_electrons": [0.65, 0.95], "for_holes": [3.29, 2.99]}, "TASK": {"for_electrons": [0.95, 1.36], "for_holes": [4.16, 3.75]}, "PBEsol_on_a_finer_k-mesh": {"for_electrons": [0.62, 0.89], "for_holes": [3.22, 2.95]}}, "upward_field_in_the_film_MV_per_cm": {"r²SCAN+rVV10": 2.4, "PBEsol": 1.9, "LDA": 1.8, "RPBE": 2.0, "TASK": 2.8}, "r²SCAN+rVV10_in_the_middle": {"upward_polarisation_of_its_structure_at_no_field_uC_per_cm2": 37.6, "upward_displacement_field_uC_per_cm2": 38.8, "strain_across_the_film_percent": -0.2}, "r²SCAN+rVV10_cation_planes_from_the_bottom": {"height_A": [0.0, 2.96, 5.92, 8.88, 11.84, 14.79], "cations'_offset_above_their_layer's_anions_A": [0.19, 0.2, 0.19, 0.19, 0.2, 0.26], "that_offset_in_the_bulk_A": [0.17, 0.17, 0.17, 0.17, 0.17, 0.17], "states_at_the_Fermi_level_per_eV_and_cation": [0.096, 0.0056, 0.00032, 0.00035, 0.0052, 0.093], "nearest_phase_of_each_layer": ["polar upwards", "polar upwards", "polar upwards", "polar upwards", "polar upwards", "polar upwards, but distorted"], "cations'_mean_Bader_charge_e": [2.53, 2.68, 2.68, 2.68, 2.68, 2.46]}, "r²SCAN+rVV10_interfaces": {"bottom": {"outermost_cations_to_the_electrode's_first_plane_A": 2.52, "that_plane's_buckling_A": 0.14, "outermost_non-metals'_heights_beyond_those_cations_A": {"O": [0.52, 0.69, 1.12, 1.28]}, "contacts_from_the_film_to_the_electrode": [{"pair": "O–Mo", "per_nm2": 15.3, "shortest_and_mean_A": [2.09, 2.21]}, {"pair": "Zr–Mo", "per_nm2": 30.6, "shortest_and_mean_A": [2.93, 3.49]}], "Bader_charge_of_the_electrode's_nearer_half_e_per_nm2": 2.61, "outermost_non-metals'_mean_Bader_charges_e": {"O": -1.3}, "search": "PET-MAD relaxed 192 structures, and DFT tried 4. In J/m² over the chosen one they had 0.00, 0.08, 0.02, 0.23 in r²SCAN+rVV10, roughly, and 0.00, 0.09, 0.12, 0.23 on PET-MAD."}, "top": {"outermost_cations_to_the_electrode's_first_plane_A": 2.65, "that_plane's_buckling_A": 0.11, "outermost_non-metals'_heights_beyond_those_cations_A": {"O": [-0.32, 0.59, 0.69, 0.82]}, "contacts_from_the_film_to_the_electrode": [{"pair": "O–Mo", "per_nm2": 6.6, "shortest_and_mean_A": [2.01, 2.04]}, {"pair": "Zr–Mo", "per_nm2": 26.3, "shortest_and_mean_A": [3.08, 3.49]}], "Bader_charge_of_the_electrode's_nearer_half_e_per_nm2": -0.06, "outermost_non-metals'_mean_Bader_charges_e": {"O": -1.32}, "search": "PET-MAD relaxed 192 structures, and DFT tried 4. In J/m² over the chosen one they had 0.00, 0.15, 0.21, 0.05 in r²SCAN+rVV10, roughly, and 0.00, 0.03, 0.18, 0.28 on PET-MAD."}}, "r²SCAN+rVV10_structure": {"formula": "O48Zr24Mo27", "cell_A": [[-3.504, 6.256, 0.0], [-7.305, 0.0, 0.0], [-2.007, 2.655, 27.517]], "only_these_atoms_are_printed": "those from 0.7 Å inside the outermost cations' planes to 3.7 Å outside", "atoms_x_y_z_A": "Mo -5.21 3.29 -3.47; Mo -8.76 5.39 -3.33; Mo -1.58 1.22 -3.25; Mo -2.93 3.40 -2.60; Mo -6.42 1.37 -2.51; Mo -6.34 5.22 -2.46; O -8.10 4.70 -1.28; O -0.97 1.61 -1.12; O -3.36 4.12 -0.69; O -5.69 1.17 -0.52; O -5.64 5.28 -0.36; Zr -3.63 6.12 -0.20; Zr -5.16 3.14 0.00; Zr -7.48 6.25 0.05; Zr -8.90 3.20 0.16; O -3.40 1.95 0.51; O -5.01 5.51 14.19; O -8.63 3.56 14.47; Zr -6.78 4.30 14.57; Zr -3.25 4.17 14.79; Zr -0.97 1.21 14.79; Zr -4.87 1.33 15.02; O -10.05 6.19 15.38; O -2.87 1.88 15.48; O -5.15 3.42 15.61; Mo -9.70 5.95 17.38; Mo -2.48 1.81 17.46; Mo -5.91 3.79 17.49; Mo -7.21 5.92 18.19; Mo -7.32 1.78 18.27; Mo -3.54 3.90 18.39"}}, "run_times": ["r²SCAN+rVV10 relaxation of the film's bulk crystal in VASP (12 atoms): 715 s on 32 vCPUs (AMD EPYC).", "r²SCAN+rVV10, PBEsol, LDA, RPBE, TASK band edges of the film's bulk crystal in VASP (12 atoms): 106 s on 32 vCPUs (AMD EPYC).", "HSE06 band edges of the film's bulk crystal in VASP (12 atoms): 2,530 s on 32 vCPUs (AMD EPYC).", "r²SCAN+rVV10 Berry phases and PBEsol optical permittivity of the film's bulk crystal in VASP (12 atoms): 964 s on 32 vCPUs (AMD EPYC).", "r²SCAN+rVV10 relaxation of an electrode's bulk crystal in VASP (2 atoms): 164 s on 16 vCPUs (AMD EPYC).", "search for an interface's structure with the learned potential PET-MAD, 2 runs (63 atoms): 334 to 376 s each on 32 vCPUs (AMD EPYC, Intel Xeon).", "first relaxation of a capacitor with the learned potential PET-MAD, 8 runs (75 to 99 atoms): 13 to 26 s each on 8 vCPUs (AMD EPYC, Intel Xeon).", "r²SCAN+rVV10 relaxation of a capacitor in VASP, with steps from PET-MAD, 8 runs (75 to 99 atoms): 798 to 2,121 s each on 32 vCPUs (AMD EPYC, Intel Xeon).", "r²SCAN+rVV10 single point of a capacitor in VASP, with Bader charges by critic2 (99 atoms): 528 s on 32 vCPUs (AMD EPYC).", "PBEsol, LDA, RPBE single points of a capacitor in VASP (99 atoms): 567 s on 32 vCPUs (Intel Xeon).", "PBEsol single point of a capacitor in VASP (99 atoms): 654 s on 32 vCPUs (AMD EPYC).", "r²SCAN+rVV10 single point of a capacitor with spin in VASP (99 atoms): 1,512 s on 32 vCPUs (Intel Xeon).", "TASK single point of a capacitor in VASP (99 atoms): 423 s on 32 vCPUs (AMD EPYC).", "r²SCAN+rVV10 band edges and Berry phase of a crystal that repeats the film's middle in VASP (12 atoms): 98 s on 32 vCPUs (AMD EPYC)."]}